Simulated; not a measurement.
{"formula": "Co5FeS8", "space_group": "F-43m", "property": "electronic permittivity and Born charges", "method": {"name": "HSE06 perturbation theory, with the ions held, on the structure from r²SCAN, in its magnetic order and averaged over that order's domains", "program": "dft", "known_error": "In our tests of HSE06 on 15 magnetic insulators, beside four in which it gave no value or didn't finish, the electronic permittivity was typically 6% from the measured one, and no crystal's mean error was much over 10%, except in two compounds of Eu, whose values were 20 and 51% too high."}, "notes": ["The indices and the reflectance, at normal incidence, hold well below the gap and above the vibrations, and the polarisability is by Clausius and Mossotti's relation.", "Tensors have x along a and y in the plane of a and b, and a Born tensor is that of the atom at its site's listed position, with a row for each direction of the field. An element's sites are numbered in the structure's order.", "The structure's stability wasn't tested in HSE06.", "The remaining notes are on the crystal's structure and ground state.", "r²SCAN's large moments can open a gap in a chalcogenide or pnictide of Fe, Co or Ni that is really a metal, as FeSe is, though a real gap may also be over twice as wide.", "r²SCAN can choose the wrong magnetic order, or give one to a crystal that really has none."], "caution": "Some of these results are doubtful; see the notes after them.", "values": {"electronic_permittivity": 11.9, "refractive_index": 3.45, "principal_refractive_indices": [3.449, 3.449, 3.449], "birefringence": 0.0, "reflectance_below_the_gap": 0.303, "electronic_polarisability_Å3_per_formula_unit": 39.9, "electronic_permittivity_tensor": [[11.9, 0, 0], [0, 11.9, 0], [0, 0, 11.9]], "born_charges_e": [{"site": "Co1", "mean": 1.62}, {"site": "Co2", "mean": 1.15, "tensor": [[1.15, 0.43, 0.43], [0.43, 1.15, 0.43], [0.43, 0.43, 1.15]]}, {"site": "Fe", "mean": 2.34}, {"site": "S1", "mean": -1.17, "tensor": [[-1.17, 0.15, 0.15], [0.15, -1.17, 0.15], [0.15, 0.15, -1.17]]}, {"site": "S2", "mean": -0.97, "tensor": [[-0.97, 0.02, 0.02], [0.02, -0.97, 0.02], [0.02, 0.02, -0.97]]}]}, "structure": {"cell": {"a": 9.485}, "sites": [["Co", "4a", 0, 0, 0], ["Co", "16e", 0.625, 0.625, 0.625], ["Fe", "4c", 0.25, 0.25, 0.25], ["S", "16e", 0.3877, 0.3877, 0.3877], ["S", "16e", 0.863, 0.863, 0.863]], "relaxed_in": "r²SCAN", "starting_structure": "a calculated one from the Alexandria database"}, "ground_state": {"method": "r²SCAN", "program": "dft", "energy_above_hull_meV_per_atom": 11, "magnetic_order": "ferrimagnetic", "kind_of_order_is_decided_in_this_method": false}, "notes_on_the_results": {"notes": ["Where the gap without exact exchange is narrow or closed, as it is here, HSE06's electronic permittivity can be far off.", "The remaining notes are on the crystal's structure and ground state.", "The magnetic order is undecided, since the states that were compared may fill their orbitals differently.", "A distortion to a lower symmetry strains the crystal by up to 0.3% and shifts atoms by up to 0.01 Å, which is averaged out in the structure that is given."]}, "run_times": {"this_property": ["HSE06 single point (14 atoms, 75 k-points, spin-polarised): 53 s on 16 vCPUs (AMD EPYC).", "HSE06 DFPT permittivity and Born charges with their ground state (14 atoms, 75 k-points, further k-points of its own for the field's response, spin-polarised): 8.3 min on 32 vCPUs (Intel Xeon).", "Together these used 4.7 vCPU-hours."]}}